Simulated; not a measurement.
{"formula": "Ga3AlAs4", "space_group": "P-43m", "property": "a dopant's or impurity's charge states, levels and formation energy", "of": {"defect": "Mn on Ga's site"}, "series": ["Guests on Ga's site in Ga3AlAs4 (P-43m)", "Mn on Ga's site in different crystals"], "results": {"r²SCAN": {"method": {"name": "r²SCAN supercell at one k-point, searched from several starting structures in PBEsol, corrected for its size, and set against HSE06's band edges", "program": "VASP 6.6.1 for the supercells and the alignment of the band edges, and our DFT code for the host's permittivities, gap in HSE06 and competing phases, with our own scripts for the search, the relaxations and the size correction", "known_error": "As it's run here, against 45 measured levels of 3d metals on a site (19 in Si or Ge), this method was 0.21 eV off on average, or 17% of the gap (101% at worst), and mostly too high, where guessing mid-gap is 24% off. Any that it didn't find in the gap (8) count as at its edge. That missed our pass mark, since it often mistook the change from one guest to another. As it's run here, 30 levels of 3d metals were 0.19 eV from measured ones on average, or 22% of their mean depth, and mostly too high. Any that it didn't find in the gap (1) count as at its edge. The tests of the method as it's run here weren't blind: the calculation, and our rules for which values count, were refined after results on those cases had been seen, though nothing was fitted to them. With earlier builds and no larger supercell, a blind test passed our mark on 28 levels of Ti to Cu, nearly all in tetrahedral semiconductors, whose depths were 0.18 eV from measured ones on average (21% of the mean depth), though both in gaps of over 3.5 eV were 0.8 eV too high. Formation energies were checked only for 8 interstitial 3d metals in Si, and were 0.43 eV (16%) from measured ones on average, and mostly too low.", "formation_energies": "They are VASP's, all shifted by under 0.01 eV, which is our DFT code's difference from it on single points at a charge of −1, each with its own elements. That is because VASP's PAW files here are lighter."}, "values": {"host_band_gap_in_HSE06_eV": 1.67, "stable_charges": [0, -1], "transition_levels": [{"charges": "0/-1", "above_valence_band_eV": 0.2, "below_conduction_band_eV": 1.47}], "formation_energy_with_fermi_level_at_valence_band_top_eV": {"+2": 2.05, "+1": 1.54, "0": 1.22, "-1": 1.43, "-2": 3.98}, "formation_energy_with_fermi_level_in_mid_gap_eV": 0.59, "growth_for_these_energies": {"favours_the_defect": "most", "chemical_potentials_from_elements_at_0_K_eV": {"Mn": -1.03, "Ga": -0.9}, "in_equilibrium_with": ["solid GaAs from the Materials Project", "solid MnAs from the Materials Project"]}, "unpaired_electrons": {"0": 4, "-1": 5}}, "bader_charges": {"method": "Bader's partition of r²SCAN's density in our DFT code, on VASP's structures and spins, in units of e. They are usually much smaller than formal charges.", "by_the_cell's_charge": {"0": {"guest": 0.94, "atom_that_it_replaces": 0.77, "nearest_neighbours": [{"element": "As", "count": 4, "mean_charge": -1.16, "in_the_perfect_crystal": -1.1}]}, "−1": {"guest": 0.94, "atom_that_it_replaces": 0.77, "nearest_neighbours": [{"element": "As", "count": 4, "mean_charge": -1.24, "in_the_perfect_crystal": -1.1}]}}}, "second_code": {"method": "Our DFT code repeated the stable states in r²SCAN as single points on VASP's structures and spins, with its own PAW files and its own energies of the elements. It then searched each for a lower electronic state, with the spin free and the atoms held. The structures, the band edges, any change in a larger supercell and any hydrogen-like estimate are taken from the first calculation, so those aren't checked.", "levels_above_valence_band": {"(0/−1)": {"VASP_eV": 0.2, "dft_eV": 0.2, "difference_as_percent_of_the_gap": 0.0}}, "formation_energy_from_the_elements_in_mid_gap": {"VASP_eV": 0.46, "dft_eV": 0.46, "difference_as_percent": 0.2}, "search_by_charge": {"0": "It found no state more than 0.05 eV lower.", "−1": "It found no state more than 0.05 eV lower."}}}, "HSE06": {"method": {"name": "HSE06 supercell at one k-point, with the atoms relaxed from where r²SCAN left them after a search in PBEsol, and corrected for its size", "program": "Our DFT code, after the semilocal runs in VASP 6.6.1, with our own scripts for the search, the relaxations and the size correction", "known_error": "As it's run here, against 45 measured levels of 3d metals on a site (19 in Si or Ge), this method was 0.18 eV off on average, or 16% of the gap (101% at worst), where guessing mid-gap is 24% off. Any that it didn't find in the gap (7) count as at its edge. That missed our pass mark, since it often mistook the change from one guest to another. As it's run here, 30 levels of 3d metals were 0.18 eV from measured ones on average, or 21% of their mean depth. Any that it didn't find in the gap (5) count as at its edge. The tests of the method as it's run here weren't blind: the calculation, and our rules for which values count, were refined after results on those cases had been seen, though nothing was fitted to them."}, "values": {"host_band_gap_eV": 1.67, "stable_charges": [0, -1], "transition_levels": [{"charges": "0/-1", "above_valence_band_eV": 0.0, "below_conduction_band_eV": 1.67}]}}, "DD-RSH-CAM": {"method": {"name": "DD-RSH-CAM supercell at one k-point, with the atoms relaxed from where r²SCAN left them after a search in PBEsol, and corrected for its size", "program": "Our DFT code, after the semilocal runs in VASP 6.6.1, with our own scripts for the search, the relaxations and the size correction", "known_error": "As it's run here, against 42 measured levels of 3d metals on a site (19 in Si or Ge), this method was 0.23 eV off on average, or 19% of the gap (89% at worst), where guessing mid-gap is 24% off. Any that it didn't find in the gap (7) count as at its edge. That missed our pass mark, since it often mistook the change from one guest to another. It gave no value for 3 more. As it's run here, 27 levels of 3d metals were 0.44 eV from measured ones on average, or 51% of their mean depth. We count that as a miss. Any that it didn't find in the gap (7) count as at its edge. It gave no value for 3 more, which may be the harder ones. The tests of the method as it's run here weren't blind: the calculation, and our rules for which values count, were refined after results on those cases had been seen, though nothing was fitted to them."}, "values": {"host_band_gap_eV": 1.89, "stable_charges": [0, -1], "further_charges_may_be_stable": true, "transition_levels": [{"charges": "0/-1", "above_valence_band_eV": null, "below_conduction_band_eV": null}]}}}, "agreement": "The functionals r²SCAN, HSE06 and DD-RSH-CAM agree that this defect can turn negative (an acceptor level), and that it is stable at a charge of 0 and −1. A level counts here however deep it is, and needn't dope the crystal. Further charges may be stable in DD-RSH-CAM. The one level that can be compared is (0/−1): r²SCAN and HSE06 put it 12% and 0% of the way up their gaps, and differ by 12% of the gap. Levels that aren't settled in DD-RSH-CAM are left out of this comparison, and may differ more. These results aren't independent: the hybrids start from r²SCAN's structures and spins, or from each other's, and try no other charge, and r²SCAN takes HSE06's band edges.", "formation_energy_from_the_elements_in_mid_gap": {"about": "The guest comes from its element at 0 K, and any atom that it replaces returns to its own, so no compound limits their chemical potentials. The Fermi level is in the middle of HSE06's gap, and each method has its own lowest charge there. The elements have r²SCAN's structures and magnetic orders in each method, but for weak moments and moves worth under 0.05 eV, and any change that r²SCAN found in a larger supercell is added in each. Unless it's noted otherwise, the r²SCAN and rev-vdW-DF2 values are VASP's, shifted by our DFT code's difference from it on single points in r²SCAN. The HSE06 value comes from the same code and supercells as its levels, with no dispersion forces. The rev-vdW-DF2 value comes from single points in VASP on r²SCAN's structures and spins, at each charge within 0.5 eV of the lowest in r²SCAN. HSE06's and rev-vdW-DF2's formation energies haven't been checked against measurements. HSE06's value rests on elemental Mn, and a hybrid is poorly suited to a magnetic metal.", "r²SCAN": {"program": "VASP, shifted towards our DFT code", "charge": -1, "energy_eV": 0.46}, "HSE06": {"program": "our DFT code", "charge": -1, "energy_eV": -0.02, "by_charge_with_fermi_level_at_valence_band_top_eV": {"0": 0.81, "−1": 0.82}}, "rev-vdW-DF2": {"program": "VASP, shifted towards our DFT code", "charge": -1, "energy_eV": 1.15}, "agreement": {"on_the_sign": "too near zero to tell", "spread_eV": 1.17, "spread_as_percent_of_the_mean_size": 215}}, "explaining_quantities": {"about": "These are for the first supercell, and the charges that came out stable, except those whose energy is only an estimate. Each functional relaxes from the last one's structure, and stops once it's predicted to gain under 8 meV more (16 in r²SCAN, after its first step), so distances may be a few hundredths of an Å off its own minimum, or still the last one's. One k-point can split bonds that should be equal, by as much as 6% for a soft centre in a narrow gap, and so a splitting of that size doesn't show a real distortion. A guest's move off its site may be false too. Orbitals are Kohn–Sham ones at the supercell's one k-point, which misses the band edges, and count from that functional's own valence-band top with no correction for the cell's charge, so they aren't transition levels. The nearest atoms needn't all be bonded.", "host_band_edges_on_r²SCAN's_structure_with_the_mean_potentials_aligned": {"r²SCAN": {"valence_band_top_eV": 0.0, "conduction_band_bottom_eV": 1.28}, "HSE06": {"valence_band_top_eV": -0.18, "conduction_band_bottom_eV": 1.49}}, "host_static_permittivity_in_r²SCAN_principal_values": [12.6, 12.6, 12.6], "r²SCAN": {"moments_and_shares": "within VASP's atomic spheres", "nearest_atoms_of_the_replaced_atom_Å": {"As": [2.46, 2.46, 2.46, 2.46]}, "by_charge": {"0": {"nearest_atoms_Å": {"As": [2.46, 2.46, 2.47, 2.47]}, "guest_off_its_site_Å": 0.01, "largest_move_of_a_host_atom_Å": 0.08, "the_cell's_moment_μB": 4, "moment_on_the_guest_μB": 3.95, "highest_filled_orbital": {"eV": -0.24, "percent_on_the_guest": 22}, "lowest_empty_orbital": {"eV": 0.0, "percent_on_the_guest": 31}}, "-1": {"nearest_atoms_Å": {"As": [2.5, 2.5, 2.5, 2.5]}, "guest_off_its_site_Å": 0.01, "largest_move_of_a_host_atom_Å": 0.05, "the_cell's_moment_μB": 5, "moment_on_the_guest_μB": 4.24, "highest_filled_orbital": {"eV": -0.1, "percent_on_the_guest": 27}, "lowest_empty_orbital": {"eV": 1.93, "percent_on_the_guest": 21}}}}, "HSE06": {"moments_and_shares": "Hirshfeld's and Voronoi's, in our DFT code", "nearest_atoms_of_the_replaced_atom_Å": {"As": [2.46, 2.46, 2.46, 2.46]}, "by_charge": {"0": {"nearest_atoms_Å": {"As": [2.49, 2.5, 2.5, 2.5]}, "guest_off_its_site_Å": 0.01, "largest_move_of_a_host_atom_Å": 0.1, "the_cell's_moment_μB": 4, "moment_on_the_guest_μB": 4.28, "highest_filled_orbital": {"eV": -0.37, "percent_on_the_guest": 10}, "lowest_empty_orbital": {"eV": 0.14, "percent_on_the_guest": 17}}, "-1": {"nearest_atoms_Å": {"As": [2.52, 2.52, 2.52, 2.52]}, "guest_off_its_site_Å": 0.0, "largest_move_of_a_host_atom_Å": 0.06, "the_cell's_moment_μB": 5, "moment_on_the_guest_μB": 4.51, "highest_filled_orbital": {"eV": -0.28, "percent_on_the_guest": 12}, "lowest_empty_orbital": {"eV": 2.31, "percent_on_the_guest": 4}}}}, "DD-RSH-CAM": {"moments_and_shares": "Hirshfeld's and Voronoi's, in our DFT code", "nearest_atoms_of_the_replaced_atom_Å": {"As": [2.46, 2.46, 2.46, 2.46]}, "by_charge": {"-1": {"is_settled": false, "nearest_atoms_Å": {"As": [2.54, 2.54, 2.54, 2.54]}, "guest_off_its_site_Å": 0.0, "largest_move_of_a_host_atom_Å": 0.09, "the_cell's_moment_μB": 5, "moment_on_the_guest_μB": 4.68, "highest_filled_orbital": {"eV": -0.32, "percent_on_the_guest": 9}, "lowest_empty_orbital": {"eV": 2.36, "percent_on_the_guest": 2}}}}}, "structure": {"host": {"relaxed_in": "r²SCAN", "relaxed_by": "our DFT code", "cell": {"a": 5.671}, "sites": [["Ga", "3c", 0, 0.5, 0.5], ["Al", "1a", 0, 0, 0], ["As", "4e", 0.2498, 0.2498, 0.2498]], "starting_structure": "an ordered model of a disordered alloy, made by putting other elements into a structure from the Materials Project or the Crystallography Open Database and relaxing it with the learned potential PET-OMat"}, "defect_in_r²SCAN": {"supercell_vectors_Å": [[-5.671, -5.671, 5.671], [-5.671, 5.671, 5.671], [-5.671, 0.0, -11.342]], "the_16_nearest_atoms_from_the_guest_by_charge_Å": {"0": [["As", 1.45, -1.35, -1.46], ["As", -1.46, -1.35, 1.46], ["As", -1.45, 1.37, -1.46], ["As", 1.45, 1.37, 1.46], ["Al", 0.01, -2.78, 2.83], ["Ga", -2.83, -2.79, -0.01], ["Al", 0.0, -2.78, -2.84], ["Ga", 2.83, -2.79, -0.01], ["Ga", 2.83, 2.8, 0.0], ["Ga", -2.83, 2.81, -0.01], ["Al", 0.0, 2.81, 2.83], ["Al", -0.01, 2.81, -2.83], ["Ga", 2.89, 0.01, 2.88], ["Ga", -2.88, 0.01, -2.89], ["Ga", -2.9, 0.01, 2.88], ["Ga", 2.89, 0.0, -2.89]], "-1": [["As", 1.43, -1.45, -1.44], ["As", -1.43, -1.46, 1.43], ["As", 1.44, 1.44, 1.44], ["As", -1.44, 1.44, -1.45], ["Ga", -2.84, -0.05, 2.82], ["Ga", -2.84, 2.83, -0.03], ["Ga", 2.83, 0.02, 2.83], ["Ga", 2.83, 2.83, 0.02], ["Ga", 2.84, -0.04, -2.83], ["Al", 0.02, 2.84, 2.83], ["Al", -0.02, 2.84, -2.84], ["Ga", -2.84, 0.02, -2.84], ["Al", -0.03, -2.85, 2.84], ["Ga", 2.84, -2.85, -0.04], ["Ga", -2.84, -2.85, 0.03], ["Al", 0.03, -2.85, -2.85]]}}}, "notes": {"on all the methods": ["Charges from +4 to −4 were calculated, in a supercell of 48 atoms whose images lie 9.8 Å apart. There, at one mean-value k-point, away from Γ, VASP relaxed 65 defect structures with PBEsol, and then, with r²SCAN, the best at each charge that the defect held. A relaxation stops, often at its first step in the second functional, once it is predicted to gain under 4 meV more in the first or 8 meV in the second (16 after its first step), and that gain is counted. One that runs out of steps may have up to 50 meV left. The size correction (after Kumagai and Oba) uses a static permittivity of 12.6. Of the structures in PBEsol, 20 began from random distortions, at charges of +1, 0 and −1. Where PBEsol left other forms near the best there, the lowest few were relaxed in r²SCAN too. That stage found no clearly lower state that is counted.", "With r²SCAN, VASP also ran the states that are stable or nearly so in a larger supercell, of 96 atoms whose images lie 13.9 Å apart, but at a charge of 0, a carrier that was held in the first cell didn't stay localised there by our test, which can be too strict. So they all keep the first cell's energies, of which that state's is less sure than usual.", "Only the nearest neighbours are listed, so longer bonds may be left out.", "Every value leaves out spin–orbit coupling, which in r²SCAN narrows the host's gap by 0.10 eV (8%).", "The host was relaxed with its symmetry kept. On a coarser k-mesh that both codes took, VASP's gap with the supercell's PAW files differs from our DFT code's in HSE06 by −0.017 eV (−1.0%), and in DD-RSH-CAM by −0.084 eV (−4.5%). The conduction-band bottom is set by our DFT code's gap, so depths below it from VASP's cells would change by as much against VASP's own.", "DD-RSH-CAM's share of exact exchange comes from the electronic permittivity in r²SCAN, and wasn't made self-consistent. Fitted to the screening in the random-phase approximation on r²SCAN's bands, its inverse range is 1.20 Å⁻¹.", "The search can still miss a lower structure. In 91 settled defects of a random sample, twelve further random starting structures at each charge that they held lowered the least energy at some Fermi level by over 0.1 eV in 11, in r²SCAN's first supercell. The median of those falls was 0.4 eV (17% of the gap), and the largest 1.9 eV. Counting unstable charges too, 27 of 424 states fell by over 0.1 eV. This record's values include no such further random structures.", "These energies are the first supercell's alone, at one k-point. ", "To scale any error here, 0.1 eV is 6% of this crystal's gap in HSE06. The tests and other runs of ours that the methods' notes cite mostly used earlier builds of the programs."], "on r²SCAN": ["Aligned by the mean electrostatic potential, HSE06's valence-band top lies 0.18 eV below r²SCAN's, and its conduction-band bottom 0.21 eV above r²SCAN's, whose gap is 1.28 eV with the supercell's settings. Unless it is said below, a deep level stays put while those edges move, so its depth changes by that edge's shift.", "No positive state was found to be stable in the gap (though the crossing (+1/0) lies only 0.32 eV inside the valence band).", "At a charge of 0, with four unpaired electrons and 91% of the atoms' spin on one Mn, it has 4 As at 2.47 Å, where Ga had 4 As at 2.46 Å. At a charge of −1, with five unpaired electrons and 95% of the atoms' spin on one Mn, it has 4 As at 2.50 Å, where Ga had 4 As at 2.46 Å.", "These energies put the crystal 3 meV per atom above its competing phases of other formulas, which is within the functional's error, so it is taken as level with them, which narrows the chemical potentials' range or fixes them.", "The following capture's numbers are only for information, and aren't settled, since a carrier didn't stay localised in the larger supercell. At a charge of 0 the defect can capture an electron from the conduction-band bottom, which frees 1.47 eV. The atoms then move, by 2.8 amu^½ Å in mass-weighted distance, and give 0.19 eV to phonons, so the emission peaks at 1.28 eV. Of that relaxation, 0.03 eV is the correction for the cell's size, mostly for the ions' polarisation beyond it. The motion and its forces are only those within the cell. By the forces that set off that motion, the phonons' mean energy is 25 meV, and so the Huang–Rhys factor is 7.5. That makes the band 0.16 eV wide at half its height in the cold, and 0.24 eV at 300 K. The two states' parabolas cross 2.2 eV up, which is the classical barrier to capture without light. Any error in HSE06's gap passes into these energies.", "Where Mn has a partly filled d or f shell, its levels are less sure, since r²SCAN misplaces such a shell.", "With the Fermi level at the valence-band top, the formation energy is 6.78 eV at a charge of −3. By these runs that charge is never stable, and in a larger cell the defect may not keep it.", "No formation energy is given at a charge of +4, where the spin that lay lowest in PBEsol had some of its charge in a band, so that the one that was kept may be an excited state.", "With the Fermi level less than 0.25 eV below the conduction-band bottom its energy is below zero, so it would form until it had pushed the Fermi level back.", "At a charge of +2, +1 and −2, where it isn't stable, the last carriers may be the band's own, which only so small a cell holds near the defect.", "The chemical potentials rest on energies at 0 K in r²SCAN, by our DFT code, of the elements, the host and any competing phases, each relaxed within its symmetry and searched for lower magnetic states in small cells. Those phases were picked from lists of known and predicted crystals by earlier calculations and learned potentials' estimates, so one may have been missed. Unmeasured cells that seem to be only the host with a little of the guest weren't counted.", "The formation energy depends only on the difference between the two chemical potentials, and other pairs may give the same."], "on HSE06": ["Our DFT code then relaxed the perfect cell and eight of the defect's structures in HSE06, on the same lattice. The perfect cell's atoms hardly moved. The valence-band top and the gap of 1.67 eV are HSE06's by our DFT code for the crystal's own cell, whose atoms were relaxed likewise, but on a k-mesh and with its symmetry kept. That hardly changed the gap.", "At each structure's end our DFT code searched for a lower electronic state, with the net spin free. The atoms were held in that search, so it can miss a state that is lower only once they have moved. For the states that count it found none more than 0.03 eV lower.", "As the Fermi level rises through the gap, the defect's charge goes from 0 to −1. (0/−1) lies 0.00 eV above the valence-band top and 1.67 eV below the conduction-band bottom. No positive state was found to be stable in the gap (though the crossing (+1/0) lies only 0.28 eV inside the valence band).", "Counting from the valence-band top, the study from r²SCAN's energies, in the same gap, has (0/−1) at 0.20 eV.", "At a charge of 0, with four unpaired electrons and 91% of the atoms' spin on one Mn, it has 4 As at 2.50 Å, where Ga had 4 As at 2.46 Å. At a charge of −1, with five unpaired electrons and 90% of the atoms' spin on one Mn, it has 4 As at 2.52 Å, where Ga had 4 As at 2.46 Å.", "In HSE06 some of the charge is in a band at a charge of +4, −2 and −3, so those are left out.", "The defect's own relaxation in HSE06 gained 0.07 eV at +2, 0.07 eV at +1, 0.03 eV at 0 and 0.01 eV at −1.", "Where Mn has a partly filled d or f shell, its levels are less sure, since its starting structures and spins come from semilocal functionals, and a hybrid too can misplace such a shell."], "on DD-RSH-CAM": ["Our DFT code then relaxed the perfect cell and eight of the defect's structures in DD-RSH-CAM, on the same lattice. The perfect cell's atoms moved by up to 0.01 Å, which gained 0.01 eV, and the defect's structures were given the same moves beforehand. The valence-band top and the gap of 1.89 eV are DD-RSH-CAM's by our DFT code for the crystal's own cell, whose atoms were relaxed likewise, but on a k-mesh and with its symmetry kept. That widened the gap by 0.01 eV. DD-RSH-CAM's share of exact exchange falls from 100% at short range to 9% at long range, which is the inverse of the crystal's electronic permittivity, and is half way between at 0.4 Å.", "At each structure's end our DFT code searched for a lower electronic state, with the net spin free. The atoms were held in that search, so it can miss a state that is lower only once they have moved. For the states that count it found none more than 0.03 eV lower.", "As the Fermi level rises through the gap, the defect's charge goes from 0 to −1. (0/−1) isn't settled: at a charge of 0, a further hole may well be held like the one before it, but this method can't show by how much. It isn't known whether the defect can turn positive.", "Counting from the valence-band top, the study from r²SCAN's energies, in HSE06's gap of 1.7 eV, has (0/−1) at 0.20 eV. That puts (0/−1) 1.47 eV below HSE06's conduction-band bottom.", "At a charge of −1, with five unpaired electrons and 94% of the atoms' spin on one Mn, it has 4 As at 2.54 Å, where Ga had 4 As at 2.46 Å.", "In DD-RSH-CAM some of the charge is in a band at a charge of +4, −2 and −3, so those are left out.", "The defect's own relaxation in DD-RSH-CAM gained 0.25 eV at +2, 0.22 eV at +1, 0.10 eV at 0 and 0.03 eV at −1.", "Where Mn has a partly filled d or f shell, its levels are less sure, since its starting structures and spins come from semilocal functionals, and a hybrid too can misplace such a shell.", "These further numbers aren't settled. By DD-RSH-CAM's own states, at +4, +2, +1, 0, −1, −2 and −3, (0/−1) lies 0.03 eV inside the valence band."]}, "run_times": ["HSE06 single point, with a search for lower states, in our DFT code (48 atoms): 184 s on 8 vCPUs (AMD EPYC).", "HSE06 relaxation, with a search for lower states, in our DFT code, 9 runs (48 atoms): 74 to 1,062 s each on 8 vCPUs (AMD EPYC, Intel Xeon).", "HSE06 band edges of the host in our DFT code, 2 runs (8 atoms): 12 s each on 16 vCPUs (AMD EPYC).", "HSE06 relaxation of the host's own cell in our DFT code (8 atoms): 14 s on 8 vCPUs (AMD EPYC).", "DD-RSH-CAM single point, with a search for lower states, in our DFT code (48 atoms): 190 s on 8 vCPUs (AMD EPYC).", "DD-RSH-CAM relaxation, with a search for lower states, in our DFT code, 9 runs (48 atoms): 203 to 1,042 s each on 8 vCPUs (AMD EPYC, Intel Xeon).", "DD-RSH-CAM band edges of the host in our DFT code, 2 runs (8 atoms): 10 to 16 s each on 16 vCPUs (AMD EPYC, Intel Xeon).", "DD-RSH-CAM relaxation of the host's own cell in our DFT code (8 atoms): 29 s on 8 vCPUs (Intel Xeon).", "HSE06 single point of a reference in our DFT code, 2 runs (4 to 29 atoms): 24 to 716 s each on 8 vCPUs (AMD EPYC).", "r²SCAN single point, with a search for lower states, in our DFT code, 3 runs (48 atoms): 32 to 228 s each on 8 vCPUs (AMD EPYC, Intel Xeon).", "r²SCAN single point of a reference in our DFT code, 2 runs (4 to 29 atoms): 5 to 75 s each on 8 vCPUs (AMD EPYC)."]}